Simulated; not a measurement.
{"material": "amorphous SiO₂/largely crystalline HfO₂ with an oxide layer of 50% Sr and 50% Ta", "family": "dipole layers between amorphous silica and largely crystalline hafnia", "design": {"dopant": "Ta", "codopant": "Sr", "share": 50}, "added_cations_1e14_per_cm2": {"Sr": 3.63, "Ta": 3.63}, "method": "Learned potentials made this structure. NEP89 quenched the two films, and PET-MAD relaxed them, and then, with every mass set to 25 u, melted the middle of the stack at 5000 K, held it at 3200 K for 4.5 ps, cooled it to 1400 K in 9 ps and then to 100 K, and relaxed it. r²SCAN at 500 eV (PAW, Γ point, dipole correction) then relaxed it for up to 12 steps, towards 0.12 eV/Å. Atoms tagged 0 stayed where the potentials put them, and those tagged 2 moved as one body. The undoped stacks' and crystalline oxides' values were calculated beforehand in the DFT code, with the same PAW files. A threshold shift is the vacuum step of a blank, which is the same stack with a layer of HfO₂, less this stack's.", "check_against_measurements": "This method missed its check: for six elements, differences between mean shifts were 0.32 V off, where 0.25 was allowed and predicting no change gives 0.44. That supports a large change's direction, and not its size. The other quantities are unchecked. Measured with Sr alone, in other stacks: the most negative of five caps of unknown dose (Kirsch et al., Applied Physics Letters, 2008), whose shifts were 0.25 to 0.6 V in size (Sivasubramani et al., VLSI Symposium 2007).", "limits": "There is no silicon channel, gate metal or fixed charge, and the layer was put at the interface by hand. The potentials have no explicit long-range electrostatics. PET-MAD's energies favour large dipoles more than r²SCAN's do, so it probably exaggerates differences between layers. The slab's free faces can set its gap. The melt's height is fixed by an assumed volume for each oxide, which the added thickness mostly repeats.", "note": "This is one small glass. Its step scatters from glass to glass by 0.6 to 1.2 V, depending on the layer, so only the mean of many is a prediction. A state's shares are as the DFT code divides it among the atoms, and another division would give other shares.", "zero_of_the_shifts": "The blank only adds HfO₂ to HfO₂, which should shift nothing, yet its vacuum step lies 0.26 ± 0.05 V from that of the stack with no layer, for an unknown cause. So the zero of these shifts is unsure by about that much, and those from the blank were mostly more negative than the measured ones.", "threshold_shift_of_all_cells_V": {"mean": -0.627, "standard_error": 0.074, "cells": 128, "mean_from_the_stack_with_no_layer": -0.362}, "r2SCAN": {"vacuum_step_hafnia_less_silica_eV": 0.027, "slab_gap_eV": 3.521, "highest_filled_state_shares": {"O": 0.94, "Si": 0.0, "Hf": 0.03, "Ta": 0.01, "Sr": 0.02}, "lowest_empty_state_shares": {"O": 0.69, "Si": 0.17, "Hf": 0.05, "Ta": 0.01, "Sr": 0.08}, "threshold_shift_V": -1.117, "largest_force_left_eV_per_angstrom": 0.082, "dopants": {"Sr": {"effective_coordination_number": 4.73, "oxygen_bond_angstrom": 2.5, "share_of_its_oxygens_on_Si": 0.06, "share_of_its_oxygens_on_Hf": 0.76}, "Ta": {"effective_coordination_number": 4.76, "oxygen_bond_angstrom": 1.924, "share_of_its_oxygens_on_Si": 0.0, "share_of_its_oxygens_on_Hf": 0.8}}, "Si_O_Si_bridges": 47, "oxygens_on_one_Si": 2, "O_O_bonds": 0}, "structure_from_the_learned_potentials": {"cell_angstrom": [10.5, 10.5, 30.0], "elements": "O O O Si O O Si Si O O O O O O Si O O Si Si O O O Si O O Si Si Si Si O O O Si Si O O O O O O O O O Si O Si O O O O O O Si Si Si O Si O Si O Si O O Si O Si Si O O O O O O O Hf Hf O O O Hf O O O Hf O Hf Hf O O O O Hf O Hf O O Hf O Hf O Hf O O Hf O Hf O O O O O O Hf O O O O Hf Hf Hf O O O O O Hf O Hf O O O Hf Hf Hf O O Hf O Hf O O O O O Ta Sr O Ta O Ta Sr O O O O Ta O O O Sr O O Sr O O O", "tags": "0101010001001100011110011111000000101000011100110011001110000000111100112121111221111222211111112111122221221222211122112221111212112112212211211111111111111111111111", "positions_angstrom": [[1.491, 1.993, 9.01], [2.192, 4.385, 10.344], [9.067, 2.102, 5.504], [4.853, 9.214, 11.7], [9.126, 8.83, 7.662], [2.58, 6.173, 12.303], [10.117, 4.784, 8.386], [3.852, 3.66, 6.673], [1.049, 8.034, 7.729], [5.044, 8.332, 10.375], [8.272, 7.332, 5.662], [5.706, 0.946, 8.231], [7.47, 2.142, 9.939], [0.291, 10.137, 9.2], [5.2, 6.271, 7.288], [8.322, 10.027, 5.467], [3.523, 3.583, 8.234], [0.754, 0.935, 10.009], [2.154, 4.645, 11.954], [0.584, 4.419, 12.357], [8.864, 8.942, 11.965], [2.605, 4.09, 5.761], [10.39, 8.672, 8.665], [1.803, 0.477, 11.169], [9.329, 6.302, 12.003], [8.501, 2.116, 11.199], [7.616, 9.92, 11.629], [9.73, 4.762, 11.56], [1.323, 4.971, 6.136], [8.034, 4.657, 5.858], [4.728, 7.453, 6.282], [4.507, 6.543, 8.735], [7.152, 0.854, 8.982], [3.943, 8.838, 6.578], [2.524, 7.771, 10.231], [4.949, 4.838, 6.584], [9.985, 4.755, 9.968], [9.481, 3.463, 7.682], [6.614, 1.457, 5.786], [8.233, 0.871, 7.764], [0.058, 4.29, 5.396], [7.334, 10.078, 10.021], [3.131, 3.785, 12.835], [3.882, 7.875, 9.349], [1.112, 4.947, 7.764], [1.286, 8.006, 6.116], [9.972, 1.636, 10.717], [3.561, 2.309, 10.599], [4.82, 10.1, 6.151], [6.773, 6.34, 7.549], [8.615, 3.605, 11.85], [10.075, 7.742, 9.948], [9.26, 3.594, 6.065], [5.319, 1.043, 6.641], [2.674, 3.079, 9.492], [3.587, 8.552, 12.543], [3.227, 1.156, 11.69], [9.29, 6.03, 7.747], [9.034, 8.709, 6.038], [0.013, 8.662, 5.388], [8.076, 6.075, 6.665], [2.578, 8.879, 5.728], [1.52, 6.485, 5.639], [8.101, 0.973, 6.141], [6.332, 9.214, 12.414], [2.37, 7.671, 11.834], [9.893, 7.767, 11.545], [7.219, 6.405, 16.227], [3.565, 8.89, 8.157], [4.25, 2.17, 6.245], [4.5, 0.205, 11.332], [7.915, 0.927, 12.199], [6.88, 5.38, 23.906], [7.606, 3.88, 20.838], [4.168, 5.617, 24.005], [4.573, 9.171, 20.259], [6.511, 2.177, 18.754], [5.767, 0.283, 20.673], [0.198, 8.984, 18.602], [4.284, 1.715, 24.045], [8.192, 0.266, 24.047], [10.471, 7.275, 20.678], [5.55, 5.161, 18.454], [9.844, 9.141, 20.612], [10.122, 10.317, 15.912], [6.949, 7.308, 23.219], [1.385, 3.573, 22.436], [5.246, 7.33, 24.438], [10.465, 3.498, 24.025], [0.225, 5.313, 19.027], [4.74, 7.438, 17.108], [1.053, 3.463, 18.834], [8.64, 10.331, 19.556], [6.614, 6.988, 17.973], [8.244, 1.329, 21.664], [8.239, 6.314, 18.944], [9.542, 9.088, 23.84], [3.313, 9.444, 21.877], [4.184, 5.477, 20.072], [4.574, 2.523, 15.582], [4.792, 1.976, 19.656], [8.008, 8.066, 24.612], [8.295, 6.19, 22.074], [9.158, 5.117, 23.599], [5.675, 1.964, 22.612], [9.095, 9.839, 17.582], [2.698, 2.124, 22.963], [4.878, 5.404, 22.19], [3.929, 2.935, 18.124], [2.313, 5.03, 23.442], [2.962, 0.006, 24.204], [8.467, 9.021, 22.13], [6.37, 3.886, 22.457], [0.101, 3.515, 16.962], [9.718, 3.216, 19.65], [2.079, 3.658, 20.523], [10.241, 6.777, 24.085], [4.157, 8.944, 23.675], [2.778, 6.234, 16.355], [2.899, 2.978, 14.651], [4.615, 3.665, 24.52], [5.476, 0.025, 24.165], [8.003, 3.304, 23.504], [8.713, 1.33, 17.484], [6.952, 3.56, 16.45], [9.088, 5.242, 20.347], [4.896, 3.613, 20.704], [9.369, 1.809, 23.382], [5.24, 7.281, 19.922], [0.19, 0.36, 23.992], [2.49, 6.494, 20.917], [8.207, 1.901, 19.671], [6.812, 0.124, 22.539], [1.392, 7.002, 19.108], [3.192, 0.644, 19.8], [2.861, 7.358, 23.901], [1.671, 0.228, 22.472], [0.872, 1.419, 18.308], [1.277, 6.835, 22.693], [5.782, 8.779, 22.272], [0.358, 1.84, 21.982], [10.495, 5.069, 22.002], [0.819, 8.804, 22.808], [0.946, 10.248, 20.615], [10.161, 1.872, 16.095], [1.678, 9.944, 14.552], [3.088, 8.0, 15.372], [5.261, 3.915, 16.947], [2.066, 4.684, 15.359], [1.853, 10.368, 18.747], [6.797, 1.38, 15.492], [1.377, 1.799, 15.2], [7.531, 8.77, 17.422], [0.852, 8.146, 12.258], [1.033, 6.927, 17.072], [4.226, 9.229, 16.761], [5.013, 9.881, 18.33], [4.58, 5.216, 15.759], [3.106, 1.246, 13.273], [9.442, 5.544, 16.67], [5.332, 9.76, 15.416], [2.856, 5.631, 18.421], [5.624, 7.186, 14.693], [2.551, 10.249, 16.933], [2.787, 8.6, 19.089], [9.008, 2.299, 14.81]]}, "structure_after_r2SCAN": {"cell_angstrom": [10.5, 10.5, 30.0], "elements": "O O O Si O O Si Si O O O O O O Si O O Si Si O O O Si O O Si Si Si Si O O O Si Si O O O O O O O O O Si O Si O O O O O O Si Si Si O Si O Si O Si O O Si O Si Si O O O O O O O Hf Hf O O O Hf O O O Hf O Hf Hf O O O O Hf O Hf O O Hf O Hf O Hf O O Hf O Hf O O O O O O Hf O O O O Hf Hf Hf O O O O O Hf O Hf O O O Hf Hf Hf O O Hf O Hf O O O O O Ta Sr O Ta O Ta Sr O O O O Ta O O O Sr O O Sr O O O", "tags": "0101010001001100011110011111000000101000011100110011001110000000111100112121111221111222211111112111122221221222211122112221111212112112212211211111111111111111111111", "positions_angstrom": [[1.491, 1.993, 9.01], [2.195, 4.371, 10.35], [9.067, 2.102, 5.504], [4.846, 9.209, 11.711], [9.126, 8.83, 7.662], [2.579, 6.155, 12.292], [10.117, 4.784, 8.386], [3.852, 3.66, 6.673], [1.049, 8.034, 7.729], [5.032, 8.336, 10.375], [8.272, 7.332, 5.662], [5.706, 0.946, 8.231], [7.474, 2.142, 9.93], [0.278, 10.139, 9.191], [5.2, 6.271, 7.288], [8.322, 10.027, 5.467], [3.523, 3.583, 8.234], [0.754, 0.933, 10.005], [2.154, 4.622, 11.969], [0.574, 4.41, 12.35], [8.858, 8.929, 11.938], [2.605, 4.09, 5.761], [10.39, 8.672, 8.665], [1.814, 0.457, 11.138], [9.311, 6.29, 11.969], [8.502, 2.108, 11.199], [7.609, 9.909, 11.612], [9.723, 4.748, 11.554], [1.323, 4.971, 6.136], [8.034, 4.657, 5.858], [4.728, 7.453, 6.282], [4.507, 6.543, 8.735], [7.152, 0.854, 8.982], [3.943, 8.838, 6.578], [2.514, 7.747, 10.222], [4.949, 4.838, 6.584], [9.984, 4.74, 9.961], [9.481, 3.463, 7.682], [6.614, 1.457, 5.786], [8.233, 0.871, 7.764], [0.058, 4.29, 5.396], [7.336, 10.069, 9.999], [3.119, 3.745, 12.836], [3.875, 7.872, 9.355], [1.112, 4.947, 7.764], [1.286, 8.006, 6.116], [9.976, 1.636, 10.714], [3.572, 2.287, 10.585], [4.82, 10.1, 6.151], [6.773, 6.34, 7.549], [8.602, 3.6, 11.844], [10.073, 7.73, 9.931], [9.26, 3.594, 6.065], [5.319, 1.043, 6.641], [2.677, 3.07, 9.5], [3.566, 8.548, 12.523], [3.226, 1.14, 11.686], [9.29, 6.03, 7.747], [9.034, 8.709, 6.038], [0.013, 8.662, 5.388], [8.076, 6.075, 6.665], [2.578, 8.879, 5.728], [1.52, 6.485, 5.639], [8.101, 0.973, 6.141], [6.334, 9.204, 12.393], [2.363, 7.651, 11.83], [9.885, 7.754, 11.528], [7.183, 6.257, 16.272], [3.565, 8.89, 8.157], [4.25, 2.17, 6.245], [4.513, 0.202, 11.337], [7.911, 0.912, 12.177], [6.853, 5.275, 23.898], [7.584, 3.761, 20.828], [4.141, 5.512, 23.998], [4.545, 9.062, 20.26], [6.468, 2.076, 18.757], [5.737, 0.177, 20.664], [0.175, 8.874, 18.604], [4.258, 1.609, 24.037], [8.165, 0.16, 24.04], [10.454, 7.17, 20.678], [5.516, 5.051, 18.448], [9.822, 9.033, 20.614], [10.122, 10.22, 15.917], [6.922, 7.202, 23.212], [1.359, 3.468, 22.429], [5.219, 7.225, 24.431], [10.439, 3.392, 24.017], [0.193, 5.2, 19.012], [4.719, 7.31, 17.085], [1.02, 3.344, 18.817], [8.63, 10.234, 19.547], [6.578, 6.876, 18.008], [8.22, 1.221, 21.655], [8.2, 6.208, 18.972], [9.515, 8.983, 23.833], [3.28, 9.331, 21.869], [4.15, 5.354, 20.075], [4.508, 2.407, 15.586], [4.758, 1.865, 19.663], [7.982, 7.96, 24.604], [8.268, 6.085, 22.067], [9.131, 5.012, 23.592], [5.648, 1.859, 22.604], [9.076, 9.742, 17.589], [2.672, 2.019, 22.956], [4.851, 5.299, 22.183], [3.878, 2.822, 18.132], [2.287, 4.925, 23.435], [2.936, -0.099, 24.197], [8.44, 8.916, 22.123], [6.343, 3.781, 22.45], [0.033, 3.407, 16.949], [9.692, 3.092, 19.637], [2.048, 3.556, 20.498], [10.214, 6.672, 24.078], [4.13, 8.839, 23.667], [2.742, 6.14, 16.353], [2.856, 2.912, 14.663], [4.588, 3.56, 24.512], [5.449, -0.08, 24.158], [7.976, 3.199, 23.496], [8.673, 1.232, 17.46], [6.887, 3.424, 16.436], [9.068, 5.119, 20.353], [4.873, 3.505, 20.696], [9.342, 1.704, 23.374], [5.217, 7.172, 19.906], [0.163, 0.254, 23.985], [2.469, 6.383, 20.907], [8.172, 1.796, 19.672], [6.785, 0.019, 22.532], [1.368, 6.887, 19.11], [3.175, 0.517, 19.791], [2.834, 7.252, 23.893], [1.644, 0.123, 22.464], [0.853, 1.3, 18.268], [1.251, 6.73, 22.686], [5.756, 8.673, 22.264], [0.329, 1.737, 21.972], [10.466, 4.957, 21.988], [0.793, 8.699, 22.8], [0.922, 10.143, 20.606], [10.104, 1.772, 16.072], [1.678, 9.873, 14.599], [3.063, 7.894, 15.352], [5.212, 3.8, 16.962], [2.006, 4.608, 15.339], [1.82, 10.249, 18.751], [6.74, 1.26, 15.512], [1.336, 1.728, 15.185], [7.552, 8.629, 17.414], [0.839, 8.116, 12.24], [1.009, 6.842, 17.068], [4.214, 9.106, 16.749], [5.013, 9.739, 18.318], [4.532, 5.088, 15.754], [3.083, 1.207, 13.262], [9.422, 5.477, 16.728], [5.316, 9.626, 15.392], [2.833, 5.535, 18.406], [5.644, 7.018, 14.737], [2.546, 10.122, 16.937], [2.765, 8.488, 19.077], [8.95, 2.148, 14.767]]}, "run_times": ["melt and quench of 2 cells with the learned potential PET-MAD, 64 runs (166 atoms): 3,141 to 6,192 s each on 4 vCPUs (AMD EPYC).", "r²SCAN relaxation, 128 runs (166 atoms): 117 to 1,399 s each on 16 vCPUs (AMD EPYC, Intel Xeon).", "HSE06 single point, 4 runs (166 atoms): 472 to 750 s each on 16 vCPUs (AMD EPYC, Intel Xeon)."]}